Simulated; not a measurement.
{"formula": "Li3Ru2O6", "space_group": "C2/m", "property": "magnetic ground state among collinear orders", "method": {"name": "r²SCAN", "program": "dft", "known_error": "On insulators without a U in our tests, it told rightly whether a magnet has a net moment or is an antiferromagnet in 124 of 135, missed measured ordered moments by 0.4 μB on average, and gave an order to 9 of 22 that really have none. Its competing phases and elements may have used any of our builds. Put on one zero, their energies agreed within 0.13 meV per atom in nine of ten, but about one magnetic run in fifty ended in another state."}, "notes": ["The moments are spins alone, and a site's is that within a sphere whose radius is about 0.4 of its atom's shortest bond. That holds only a third to three quarters of a 4d or 5d ion's spin.", "A label such as O1 counts that element's sites, in the structure's order."], "caution": "Some of these results are doubtful; see the notes after them.", "structure": {"cell": {"a": 5.104, "b": 8.488, "c": 5.066, "beta": 106.85}, "sites": [["Li", "2a", 0, 0, 0], ["Li", "4h", 0, 0.1654, 0.5], ["Ru", "4g", 0, 0.3519, 0], ["O", "4i", 0.2554, 0, 0.7472], ["O", "8j", 0.2321, 0.1807, 0.2121]], "relaxed_in": "r²SCAN", "starting_structure": "a calculated one from the Open Quantum Materials Database"}, "values": {"magnetic_order": "antiferromagnetic", "kind_of_order_is_decided_in_this_method": true, "net_moment_μB_per_formula_unit": 0.0, "site_moments_μB": {"Ru": [0.86, -0.86], "O1": [0.09, -0.09], "O2": [0.14, -0.14, 0.03, -0.03]}, "list_of_orders": [{"order": "spins opposed in all of the Ru–Ru pairs at 2.53 Å, none at 3.07 Å and none at 5.07 Å", "energy_meV_per_magnetic_atom": -35}, {"order": "spins opposed in all of the Ru–Ru pairs at 2.53 Å, none at 3.07 Å and half at 5.07 Å", "energy_meV_per_magnetic_atom": -32}, {"order": "spins opposed in none of the Ru–Ru pairs at 2.53 Å, half at 3.07 Å and all at 5.07 Å", "energy_meV_per_magnetic_atom": -31}, {"order": "spins opposed in none of the Ru–Ru pairs at 2.53 Å, half at 3.07 Å and half at 5.07 Å", "energy_meV_per_magnetic_atom": -27}, {"order": "the ground state's order (spins opposed in all of the Ru–Ru pairs at 2.53 Å, half at 3.07 Å and half at 5.07 Å)", "energy_meV_per_magnetic_atom": -17.2}, {"order": "parallel spins", "energy_meV_per_magnetic_atom": 0}]}, "ground_state": {"method": "r²SCAN", "program": "dft", "energy_above_hull_meV_per_atom": 60}, "notes_on_the_results": {"notes": ["By their coarse meshes of k-points, the list's energies can be several meV off.", "Spins are opposed in all of the Ru–Ru pairs at 2.51 Å and in half at 3.08 Å. The spins form (110) layers 1.2 to 3.0 Å apart, two up and two down.", "This is the lowest state found from 13 collinear starts. The list's distances and energies, per Ru, are from rougher runs with fewer k-points, on the structure to which parallel spins first relaxed. With the two compared states relaxed and with the full k-points, this state lies 29 meV per Ru below parallel spins. The order that is lowest in the list ends 2.1 meV per Ru above this one. It seems to lack the change of structure that this one has. So that difference may be no coupling of the spins, and the pattern of the opposed spins is in doubt. The list leaves out further states, from −26 up.", "Parallel spins gain 10.4 meV per Ru by a distortion that changes the crystal's symmetry, to which an opposed order led, and the comparison allows for that.", "In its magnetic order, a distortion strains the crystal by up to 0.6% and shifts atoms by up to 0.03 Å, which is averaged out in the structure that is given. Before that averaging, Ru has 6 O at 1.93 to 2.00 Å.", "Without a U, the gap in r²SCAN of a compound with moments on an open d shell can be several times too narrow.", "The ground state leaves out spin–orbit coupling, which is strong on Ru, and can change or remove the moments, and with them the order and any gap."]}}